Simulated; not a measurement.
{"material": "amorphous SiO₂/largely crystalline HfO₂ with an oxide layer of 75% Ti and 25% Tc", "family": "dipole layers between amorphous silica and largely crystalline hafnia", "design": {"dopant": "Tc", "codopant": "Ti", "share": 75}, "added_cations_1e14_per_cm2": {"Tc": 1.81, "Ti": 5.44}, "method": "Learned potentials made this structure. NEP89 quenched the two films, and PET-MAD relaxed them, and then, with every mass set to 25 u, melted the middle of the stack at 5000 K, held it at 3200 K for 4.5 ps, cooled it to 1400 K in 9 ps and then to 100 K, and relaxed it. r²SCAN at 500 eV (PAW, Γ point, dipole correction) then relaxed it for up to 12 steps, towards 0.12 eV/Å. Atoms tagged 0 stayed where the potentials put them, and those tagged 2 moved as one body. The undoped stacks' and crystalline oxides' values were calculated beforehand in the DFT code, with the same PAW files. A threshold shift is the vacuum step of a blank, which is the same stack with a layer of HfO₂, less this stack's. In trials with Tc alone, no chain of bonds joined the silica to the hafnia in 8 of 11 cells. The shift of such a cell is that of two separate faces with the oxide between them, and not of a bonded gate stack.", "check_against_measurements": "This method missed its check: for six elements, differences between mean shifts were 0.32 V off, where 0.25 was allowed and predicting no change gives 0.44. That supports a large change's direction, and not its size. The other quantities are unchecked. No measured shift was compared for Tc. Measured with Ti alone, in other stacks: about +0.25 V for 1 nm of its oxide (Maeng et al., Applied Physics Letters 96, 082905, 2010).", "limits": "There is no silicon channel, gate metal or fixed charge, and the layer was put at the interface by hand. The potentials have no explicit long-range electrostatics. PET-MAD's energies favour large dipoles more than r²SCAN's do, so it probably exaggerates differences between layers. The slab's free faces can set its gap. The melt's height is fixed by an assumed volume for each oxide, which the added thickness mostly repeats.", "note": "This is one small glass. Its step scatters from glass to glass by 0.6 to 1.2 V, depending on the layer, so only the mean of many is a prediction. A state's shares are as the DFT code divides it among the atoms, and another division would give other shares.", "zero_of_the_shifts": "The blank only adds HfO₂ to HfO₂, which should shift nothing, yet its vacuum step lies 0.26 ± 0.05 V from that of the stack with no layer, for an unknown cause. So the zero of these shifts is unsure by about that much, and those from the blank were mostly more negative than the measured ones.", "threshold_shift_of_all_cells_V": {"mean": -0.349, "standard_error": 0.079, "cells": 114, "mean_from_the_stack_with_no_layer": -0.101}, "r2SCAN": {"vacuum_step_hafnia_less_silica_eV": -0.607, "slab_gap_eV": 0.456, "highest_filled_state_shares": {"Si": 0.0, "O": 0.95, "Hf": 0.05, "Tc": 0.0, "Ti": 0.0}, "lowest_empty_state_shares": {"Si": 0.02, "O": 0.49, "Hf": 0.0, "Tc": 0.49, "Ti": 0.0}, "threshold_shift_V": -1.087, "largest_force_left_eV_per_angstrom": 0.068, "dopants": {"Tc": {"effective_coordination_number": 3.99, "oxygen_bond_angstrom": 1.738, "share_of_its_oxygens_on_Si": 0.22, "share_of_its_oxygens_on_Hf": 0.33}, "Ti": {"effective_coordination_number": 4.26, "oxygen_bond_angstrom": 1.854, "share_of_its_oxygens_on_Si": 0.35, "share_of_its_oxygens_on_Hf": 0.48}}, "Si_O_Si_bridges": 41, "oxygens_on_one_Si": 14, "O_O_bonds": 0}, "structure_from_the_learned_potentials": {"cell_angstrom": [10.5, 10.5, 30.0], "elements": "Si O O O O O Si O O O O O Si Si O Si O O O Si O O O Si O Si Si Si O O Si Si O Si Si Si O O O Si Si O Si O O Si O O O O O Si O Si O O O O Si O Si O Si O O O O O O O O O O O O O O O Hf Hf O O O O O Hf Hf Hf Hf O O O O O O O Hf O Hf Hf O Hf O Hf Hf O O O O O Hf O O O O O O Hf O O O Hf O O Hf Hf O Hf O O Hf O Hf Hf O Hf O O O O O O Hf Hf Tc Ti O O O O O O Tc Ti Ti O O Ti Ti O O O O Ti O O O O O O O", "tags": "110111110011111110000100100001110110001000001000001010101010001011100111111222121221212111212211212222212221112112122112121111122212212211122211111111111111111111111111111", "positions_angstrom": [[0.406, 1.556, 11.805], [3.811, 1.936, 15.257], [5.498, 1.942, 7.918], [5.507, 8.236, 11.845], [8.351, 2.122, 13.755], [3.807, 7.714, 9.893], [2.624, 6.7, 9.606], [0.557, 3.632, 15.325], [8.62, 5.064, 6.819], [3.021, 6.167, 8.125], [1.915, 0.994, 11.65], [10.063, 6.197, 11.183], [4.838, 8.755, 10.512], [9.226, 9.721, 13.29], [3.625, 6.585, 13.326], [6.841, 7.88, 12.642], [9.987, 0.355, 12.427], [2.45, 4.68, 5.916], [6.457, 4.384, 8.147], [3.416, 8.642, 6.38], [3.221, 0.674, 7.558], [8.266, 5.945, 9.334], [1.993, 8.897, 7.176], [6.089, 3.212, 7.096], [9.068, 7.354, 18.845], [8.752, 9.887, 7.441], [2.376, 6.126, 6.61], [6.188, 8.374, 7.93], [5.011, 3.895, 6.093], [3.83, 1.884, 10.059], [2.736, 5.464, 12.546], [3.523, 1.002, 11.41], [9.232, 0.253, 6.141], [8.479, 5.706, 10.906], [5.024, 0.404, 17.716], [0.744, 7.982, 7.702], [3.233, 3.182, 7.911], [9.786, 8.64, 7.613], [1.152, 7.456, 9.256], [7.53, 5.58, 7.934], [8.826, 3.444, 6.72], [0.48, 1.343, 7.759], [0.002, 1.269, 6.199], [3.533, 9.895, 5.349], [2.491, 5.752, 10.914], [3.462, 3.5, 6.312], [7.404, 2.807, 6.248], [4.726, 8.61, 7.313], [8.807, 0.345, 8.76], [3.287, 2.171, 5.405], [6.166, 7.387, 14.028], [3.953, 1.818, 8.46], [0.384, 2.885, 12.727], [2.821, 0.724, 5.952], [1.287, 5.316, 13.285], [9.991, 2.781, 5.792], [3.453, 4.028, 12.642], [9.069, 2.975, 8.262], [4.529, 7.534, 14.317], [6.768, 6.92, 7.512], [9.789, 1.638, 8.819], [0.836, 6.633, 6.772], [0.283, 4.129, 13.813], [7.237, 9.408, 7.267], [4.019, 10.07, 10.848], [10.328, 1.881, 10.316], [9.099, 10.16, 14.819], [3.229, 7.18, 5.698], [1.272, 0.677, 5.438], [7.628, 6.704, 11.853], [9.709, 5.483, 17.329], [6.088, 8.807, 9.475], [3.802, 7.236, 18.766], [6.409, 10.464, 18.502], [8.871, 1.81, 20.969], [10.061, 5.384, 24.602], [2.004, 5.39, 24.641], [7.572, 3.641, 22.833], [9.737, 3.603, 20.38], [0.856, 0.134, 24.222], [0.898, 8.924, 20.869], [10.098, 3.633, 22.644], [2.005, 8.883, 24.641], [4.59, 10.143, 16.405], [4.805, 5.396, 24.583], [7.722, 8.89, 19.192], [3.436, 8.888, 23.106], [7.773, 1.8, 18.748], [2.627, 5.411, 19.18], [7.089, 6.082, 16.585], [4.807, 1.895, 24.584], [9.668, 2.742, 18.472], [10.098, 7.135, 22.645], [4.847, 7.14, 22.624], [9.215, 5.452, 21.014], [6.142, 1.835, 20.344], [8.689, 5.391, 23.129], [0.845, 4.478, 19.445], [8.688, 1.891, 23.128], [0.856, 7.136, 24.223], [7.574, 7.143, 22.833], [6.097, 0.144, 24.216], [4.806, 8.893, 24.58], [10.322, 0.21, 20.519], [0.857, 3.635, 24.223], [2.318, 0.136, 22.823], [4.846, 3.639, 22.628], [2.312, 4.862, 17.254], [4.462, 7.154, 15.909], [6.238, 5.576, 20.804], [6.098, 3.642, 24.216], [7.5, 3.688, 19.431], [3.675, 8.863, 20.975], [7.246, 5.393, 24.646], [3.488, 1.453, 20.982], [2.32, 3.639, 22.826], [10.061, 8.892, 24.6], [3.74, 3.308, 16.988], [6.277, 0.486, 14.571], [2.007, 1.885, 24.641], [4.307, 4.341, 15.362], [6.098, 7.143, 24.213], [6.254, 8.954, 20.7], [3.512, 3.401, 19.345], [5.14, 7.165, 20.529], [10.176, 7.198, 20.511], [0.87, 2.072, 20.595], [3.437, 1.888, 23.109], [7.248, 1.895, 24.651], [7.57, 0.145, 22.834], [5.593, 3.868, 20.142], [7.245, 8.894, 24.647], [3.436, 5.39, 23.108], [5.121, 0.175, 20.601], [2.317, 7.138, 22.821], [8.688, 8.894, 23.127], [8.901, 8.825, 20.952], [1.994, 2.322, 17.635], [6.259, 7.449, 18.675], [4.845, 0.141, 22.627], [10.065, 1.885, 24.597], [10.096, 0.132, 22.642], [2.37, 8.852, 19.489], [0.525, 3.786, 17.319], [8.641, 6.84, 16.816], [4.517, 0.264, 14.624], [4.961, 4.896, 18.168], [8.095, 8.524, 17.084], [9.256, 4.732, 13.801], [8.195, 4.187, 11.314], [5.194, 2.014, 17.661], [8.929, 0.068, 19.049], [0.192, 7.897, 11.435], [4.474, 3.27, 13.947], [2.333, 1.818, 19.553], [9.345, 7.106, 15.326], [3.915, 10.493, 18.883], [7.898, 1.036, 15.131], [7.915, 3.721, 13.098], [6.196, 3.779, 13.541], [1.813, 8.255, 11.647], [9.897, 9.0, 10.473], [7.839, 1.748, 16.742], [5.231, 6.57, 17.445], [10.134, 8.328, 13.096], [4.024, 9.071, 14.079], [1.352, 7.066, 19.324], [7.792, 9.2, 12.724], [3.626, 5.619, 20.932], [1.403, 0.104, 19.134], [4.266, 1.364, 12.808]]}, "structure_after_r2SCAN": {"cell_angstrom": [10.5, 10.5, 30.0], "elements": "Si O O O O O Si O O O O O Si Si O Si O O O Si O O O Si O Si Si Si O O Si Si O Si Si Si O O O Si Si O Si O O Si O O O O O Si O Si O O O O Si O Si O Si O O O O O O O O O O O O O O O Hf Hf O O O O O Hf Hf Hf Hf O O O O O O O Hf O Hf Hf O Hf O Hf Hf O O O O O Hf O O O O O O Hf O O O Hf O O Hf Hf O Hf O O Hf O Hf Hf O Hf O O O O O O Hf Hf Tc Ti O O O O O O Tc Ti Ti O O Ti Ti O O O O Ti O O O O O O O", "tags": "110111110011111110000100100001110110001000001000001010101010001011100111111222121221212111212211212222212221112112122112121111122212212211122211111111111111111111111111111", "positions_angstrom": [[0.392, 1.462, 11.778], [3.724, 1.839, 15.141], [5.498, 1.942, 7.918], [5.519, 8.226, 11.83], [8.266, 1.987, 13.642], [3.813, 7.629, 9.935], [2.602, 6.666, 9.602], [0.462, 3.489, 15.235], [8.62, 5.064, 6.819], [3.021, 6.167, 8.125], [1.889, 0.884, 11.599], [10.03, 6.128, 11.183], [4.834, 8.707, 10.499], [9.216, 9.657, 13.294], [3.592, 6.482, 13.193], [6.814, 7.805, 12.652], [9.984, 0.251, 12.391], [2.45, 4.68, 5.916], [6.457, 4.384, 8.147], [3.416, 8.642, 6.38], [3.221, 0.674, 7.558], [8.256, 5.944, 9.337], [1.993, 8.897, 7.176], [6.089, 3.212, 7.096], [8.864, 7.228, 18.646], [8.752, 9.887, 7.441], [2.376, 6.126, 6.61], [6.188, 8.374, 7.93], [5.011, 3.895, 6.093], [3.811, 1.87, 10.05], [2.685, 5.346, 12.476], [3.493, 0.937, 11.354], [9.232, 0.253, 6.141], [8.429, 5.632, 10.901], [4.818, 0.29, 17.587], [0.744, 7.982, 7.702], [3.233, 3.182, 7.911], [9.786, 8.64, 7.613], [1.138, 7.442, 9.251], [7.53, 5.58, 7.934], [8.826, 3.444, 6.72], [0.48, 1.343, 7.759], [0.002, 1.269, 6.199], [3.533, 9.895, 5.349], [2.4, 5.676, 10.862], [3.462, 3.5, 6.312], [7.404, 2.807, 6.248], [4.726, 8.61, 7.313], [8.807, 0.345, 8.76], [3.287, 2.171, 5.405], [6.081, 7.32, 14.005], [3.953, 1.818, 8.46], [0.37, 2.787, 12.683], [2.821, 0.724, 5.952], [1.245, 5.218, 13.239], [9.991, 2.781, 5.792], [3.392, 3.907, 12.522], [9.069, 2.975, 8.262], [4.43, 7.452, 14.222], [6.768, 6.92, 7.512], [9.789, 1.638, 8.819], [0.836, 6.633, 6.772], [0.226, 4.029, 13.748], [7.237, 9.408, 7.267], [3.996, 10.024, 10.758], [10.315, 1.846, 10.312], [9.084, 10.1, 14.814], [3.229, 7.18, 5.698], [1.272, 0.677, 5.438], [7.592, 6.611, 11.875], [9.493, 5.356, 17.086], [6.09, 8.769, 9.475], [3.582, 7.098, 18.625], [6.2, 10.353, 18.365], [8.635, 1.684, 20.79], [9.827, 5.262, 24.437], [1.77, 5.268, 24.476], [7.338, 3.52, 22.668], [9.497, 3.496, 20.235], [0.622, 0.012, 24.056], [0.674, 8.812, 20.709], [9.864, 3.512, 22.479], [1.771, 8.761, 24.476], [4.446, 10.03, 16.255], [4.572, 5.274, 24.418], [7.501, 8.773, 19.023], [3.202, 8.767, 22.941], [7.534, 1.694, 18.649], [2.399, 5.305, 19.048], [6.864, 5.922, 16.478], [4.573, 1.773, 24.419], [9.428, 2.649, 18.321], [9.864, 7.014, 22.48], [4.613, 7.019, 22.459], [8.988, 5.343, 20.848], [5.911, 1.701, 20.229], [8.455, 5.27, 22.964], [0.613, 4.373, 19.304], [8.455, 1.77, 22.963], [0.622, 7.014, 24.058], [7.34, 7.022, 22.668], [5.863, 0.022, 24.051], [4.572, 8.771, 24.415], [10.094, 0.088, 20.354], [0.624, 3.513, 24.058], [2.084, 0.014, 22.658], [4.612, 3.517, 22.463], [2.112, 4.753, 17.13], [4.269, 7.059, 15.785], [6.019, 5.46, 20.667], [5.865, 3.521, 24.051], [7.256, 3.566, 19.321], [3.449, 8.741, 20.811], [7.012, 5.272, 24.481], [3.256, 1.326, 20.813], [2.087, 3.517, 22.661], [9.827, 8.77, 24.435], [3.536, 3.201, 16.885], [6.202, 0.295, 14.428], [1.774, 1.763, 24.476], [4.13, 4.265, 15.254], [5.865, 7.021, 24.048], [6.038, 8.833, 20.545], [3.289, 3.291, 19.206], [4.927, 7.044, 20.384], [9.947, 7.081, 20.351], [0.631, 1.957, 20.439], [3.204, 1.766, 22.944], [7.015, 1.773, 24.486], [7.336, 0.023, 22.669], [5.342, 3.742, 20.069], [7.012, 8.773, 24.482], [3.203, 5.269, 22.943], [4.893, 0.036, 20.454], [2.084, 7.017, 22.656], [8.454, 8.772, 22.962], [8.681, 8.694, 20.774], [1.791, 2.21, 17.496], [6.047, 7.303, 18.548], [4.611, 0.02, 22.462], [9.832, 1.764, 24.432], [9.863, 0.01, 22.477], [2.138, 8.734, 19.336], [0.306, 3.69, 17.22], [8.397, 6.734, 16.665], [4.425, 0.153, 14.5], [4.756, 4.756, 18.032], [7.804, 8.416, 16.92], [9.201, 4.624, 13.701], [8.14, 4.102, 11.244], [4.98, 1.898, 17.559], [8.709, -0.051, 18.88], [0.172, 7.812, 11.444], [4.391, 3.184, 13.882], [2.095, 1.703, 19.405], [9.03, 7.031, 15.147], [3.701, 10.343, 18.716], [7.779, 0.916, 15.046], [7.84, 3.604, 13.035], [6.133, 3.702, 13.516], [1.792, 8.19, 11.596], [9.863, 8.91, 10.497], [7.606, 1.666, 16.61], [5.019, 6.426, 17.331], [10.163, 8.265, 13.095], [3.906, 8.973, 13.931], [1.128, 6.946, 19.187], [7.815, 9.088, 12.715], [3.421, 5.473, 20.781], [1.18, -0.008, 18.985], [4.242, 1.287, 12.734]]}, "run_times": ["melt and quench of 2 cells with the learned potential PET-MAD, 64 runs (171 atoms): 2,274 to 5,690 s each on 4 vCPUs (AMD EPYC, Intel Xeon).", "r²SCAN relaxation, 128 runs (171 atoms): 137 to 883 s each on 16 vCPUs (AMD EPYC, Intel Xeon).", "HSE06 single point, 3 runs (171 atoms): 1,009 to 1,162 s each on 16 vCPUs (AMD EPYC)."]}